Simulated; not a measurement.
{"property": "binding energies and charge levels of a defect pair", "host": "θ-Al₂O₃", "formula": "Al2O3", "space_group": "C2/m", "defect": "Ga on a site of Al next to a vacancy of O", "symbol": "Ga_Al–v_O", "method": "The defects' values and the gaps are calculated by DFT, and not measured. The main ones are the hybrid HSE06's, with PBE0's and r²SCAN's beside them where those were obtained. The program is the DFT code, a plane-wave PAW code, at 420 eV, with one mean-value k-point in each supercell. In every functional the cell is held at r²SCAN's lattice, and the host's sites and the distances between them are r²SCAN's. At each charge r²SCAN relaxed many starts in the small cell (sites, bonds made or broken, spins and random moves), and the best of those in the main cell. HSE06 then relaxed the best few at the charges that might be stable, with further starts where a carrier might settle on one atom. PBE0, whose gap is wider, relaxed HSE06's lowest states again. Charged cells have Kumagai and Oba's correction (Phys. Rev. B 89, 195205), by our own code, with the static permittivity. Band edges are the perfect crystal's in the same functional, a hybrid's from a coarse mesh plus r²SCAN's change to a fine one, and they aren't shifted to the measured gap. As a check of the size, r²SCAN's lowest structures were relaxed again in the large cell. There is no spin–orbit coupling, dispersion term or vibrational energy. Each run's spin is collinear and fixed. Open shells with no net spin were tried only on dangling bonds in a covalent crystal, or where some moments had turned over by themselves. Holes on separate anions were mostly tried only with parallel spins, so their net spin is undecided.", "known_error": "Against 60 measured levels of pairs, most of them in Si and none a deep one in an oxide, this method's HSE06 missed by 0.09 eV on average and by at most 0.42, so close levels or spins may be in the wrong order, and 14 of the 60 came out metastable or at or beyond a band's edge. Against 18 measured binding energies HSE06 missed by 0.21 eV on average and by at most 0.74, nearly always binding too strongly. Other functionals' values weren't checked against measurements. Levels in wide-gap oxides and nitrides are probably less sure, since they move with the share of exact exchange. The large cell moved about 95% of r²SCAN's levels and bindings by 0.09 eV or less, though it tends to move a layered host's further. Searching 61 defects again, with three times the random moves, found a lower state in HSE06 for 5 of them, by 0.2 to 0.5 eV, and at 7 of 183 stable charges.", "definitions": "The two parts are nearest neighbours of their kinds of site, except where an atom has left its site and joins them, and an interstitial lies beside its partner or on an atom beside it. A binding energy is the separate parts' energy less the pair's, so it's positive where they attract. At a fixed charge the parts share it in the cheapest way that their counted states allow, which may leave a hole (h⁺) or an electron (e⁻) to the crystal. At a given Fermi level each has its own stable charge, and electrons come and go at that level. A neutral defect is the lowest of its neutral state and its charged ones with their carriers given to the crystal, at the band's edge or self-trapped. Each charge has the lowest sites, shape and spin that were found for it, so a level may join states on unlike sites. Levels are thermodynamic. Stable charges, structures and unlabelled values are HSE06's. A level at or just beyond an edge is of a localised state, and may lie inside the real gap, above all where HSE06's is too narrow. Another functional's values are for the same charges, from its own valence band, and may lie outside its own gap. They're left out where no such state was obtained in it, or its lowest isn't counted. A state isn't counted if a carrier has over 30% of its weight spread on the far half of the atoms, so shallow, hydrogen-like levels are missing, and such a donor or acceptor shows as charged across the gap. Nor is one in which the host breaks down at an extreme charge, by joining its anions with more holes than the parts bring or by further atoms leaving their sites, though most that have a milder charge's shape do count, as do most pairs with v_O at +2. Such states weren't searched in full. A state's energy is its cell's less the perfect cell's, with its electrons exchanged at the valence band's top and no reservoir for its atoms. Its nearest atoms are in Å from its middle. An atom's moment is the spin in its share of the cell, which can be a neighbour's dangling bond's. A small v is a vacancy.", "notes_with_values_in_HSE06_unless_they_name_another_method": ["Some of these results are doubtful; see the notes after them."], "band_gap_eV": {"HSE06": 6.57, "PBE0": 7.32, "r2SCAN": 5.55}, "binding_energies": {"at_fixed_charge": [{"reaction": "Ga_Al(0) + v_O(+2) → Ga_Al–v_O(+2)", "binding_eV": {"HSE06": 0.03, "PBE0": 0.03, "r2SCAN": 0.02, "r2SCAN_in_the_large_cell": 0.01}}, {"reaction": "Ga_Al(0) + v_O(0) → Ga_Al–v_O(0)", "binding_eV": {"HSE06": 1.28, "PBE0": 1.28, "r2SCAN": 1.37, "r2SCAN_in_the_large_cell": 1.37}}, {"reaction": "Ga_Al(0) + v_O(-1) → Ga_Al–v_O(-1)", "binding_eV": {"HSE06": 1.47, "PBE0": 1.47, "r2SCAN": 1.58, "r2SCAN_in_the_large_cell": 1.57}}, {"reaction": "Ga_Al(0) + v_O(-1) + e⁻ → Ga_Al–v_O(-2)", "binding_eV": {"HSE06": 1.64}}], "by_fermi_level_in_HSE06": [{"fermi_level": "the valence band's top", "reaction": "Ga_Al(0) + v_O(+2) → Ga_Al–v_O(+2)", "binding_eV": {"HSE06": 0.03}}, {"fermi_level": "mid-gap", "reaction": "Ga_Al(0) + v_O(+2) + 2 e⁻ → Ga_Al–v_O(0)", "binding_eV": {"HSE06": 1.24}}, {"fermi_level": "the conduction band's bottom", "reaction": "Ga_Al(0) + v_O(-1) + e⁻ → Ga_Al–v_O(-2)", "binding_eV": {"HSE06": 1.64}}], "between_neutral_defects_in_HSE06": {"binding_eV": {"HSE06": 1.28}, "with_their_carriers_in_the_crystal": []}}, "stable_charges_in_HSE06": [2, 0, -1, -2], "charge_transition_levels": [{"transition": "(+2/0)", "above_valence_band_eV": {"HSE06": 2.68, "PBE0": 3.07, "r2SCAN": 1.75, "r2SCAN_in_the_large_cell": 1.74}, "below_conduction_band_in_HSE06_eV": 3.89}, {"transition": "(0/-1)", "above_valence_band_eV": {"HSE06": 6.32, "PBE0": 6.72, "r2SCAN": 5.43, "r2SCAN_in_the_large_cell": 5.43}, "below_conduction_band_in_HSE06_eV": 0.25}, {"transition": "(-1/-2)", "above_valence_band_eV": {"HSE06": 6.4, "PBE0": 6.79, "r2SCAN": 5.63, "r2SCAN_in_the_large_cell": 5.64}, "below_conduction_band_in_HSE06_eV": 0.17}], "levels_of_metastable_charges_between": [{"transition": "(+2/+1)", "above_valence_band_eV": {"HSE06": 2.86, "r2SCAN": 1.81}, "below_conduction_band_in_HSE06_eV": 3.7}, {"transition": "(+1/0)", "above_valence_band_eV": {"HSE06": 2.5, "r2SCAN": 1.68}, "below_conduction_band_in_HSE06_eV": 4.07}], "parts_alone": {"Ga_Al": {"stable_charges_in_HSE06": [0], "charge_transition_levels": [], "levels_at_or_just_beyond_an_edge_in_HSE06": [{"transition": "(0/-1)", "above_valence_band_eV": {"HSE06": 6.81, "PBE0": 7.21, "r2SCAN": 5.92, "r2SCAN_in_the_large_cell": 5.9}, "below_conduction_band_in_HSE06_eV": -0.24, "below_conduction_band_in_PBE0_eV": 0.11}]}, "v_O": {"stable_charges_in_HSE06": [2, 0, -1], "charge_transition_levels": [{"transition": "(+2/0)", "above_valence_band_eV": {"HSE06": 3.3, "PBE0": 3.69, "r2SCAN": 2.42, "r2SCAN_in_the_large_cell": 2.42}, "below_conduction_band_in_HSE06_eV": 3.26}, {"transition": "(0/-1)", "above_valence_band_eV": {"HSE06": 6.51, "PBE0": 6.91, "r2SCAN": 5.64, "r2SCAN_in_the_large_cell": 5.63}, "below_conduction_band_in_HSE06_eV": 0.06}], "levels_of_metastable_charges_between": [{"transition": "(+2/+1)", "above_valence_band_eV": {"HSE06": 3.62, "PBE0": 4.01, "r2SCAN": 2.63, "r2SCAN_in_the_large_cell": 2.62}, "below_conduction_band_in_HSE06_eV": 2.94}, {"transition": "(+1/0)", "above_valence_band_eV": {"HSE06": 2.98, "PBE0": 3.38, "r2SCAN": 2.21, "r2SCAN_in_the_large_cell": 2.21}, "below_conduction_band_in_HSE06_eV": 3.58}]}}, "states": [{"method": "HSE06", "charge": 2, "stable_for_fermi_levels_eV": [0.0, 2.68], "net_spin_μB": 0, "structure": "One Al lies between the sites, with 6 O at 1.74 to 2.23 Å. One Ga lies on a 4-fold site of Al, with 4 O at 1.82 to 1.86 Å. A 4-fold site of Al is empty, 1.22 Å from the Al and 2.84 Å from the Ga. A 3-fold site of O is empty, 2.97 Å from the Al and 3.32 Å from the Ga. The two empty sites are 1.75 Å apart. Those two atoms are 3.14 Å apart.", "energy_eV": {"HSE06": -2678.219}, "of_which_Kumagai_Oba_correction_eV": 0.691, "nearest_atoms": ["Al 0.44 -0.73 1.29", "Ga -0.03 2.14 0.12", "O 0.99 0.66 0.39", "O 0.97 -2.14 0.40", "O -1.31 -0.70 1.52", "O -0.41 2.21 -1.66", "O 0.95 3.67 0.42", "O -1.32 2.17 1.46", "O 0.45 -2.02 2.99", "Al -0.03 -2.35 -2.90", "Al -0.03 0.94 -2.92", "O 0.45 0.63 2.99", "O 2.53 -0.71 2.06", "O 0.09 -0.70 -3.95", "Al 1.52 -0.70 3.55"], "next_state_found": {"method": "HSE06", "higher_by_eV": {"HSE06": 0.07}, "net_spin_μB": 0, "structure": "One Al lies between the sites, with 6 O at 1.75 to 2.21 Å. One Ga lies on a 6-fold site of Al, with 5 O at 1.88 to 2.01 Å. A 4-fold site of Al is empty, 1.21 Å from the Al and 3.43 Å from the Ga. A 3-fold site of O is empty, 2.95 Å from the Al and 2.12 Å from the Ga. The two empty sites are 1.75 Å apart. Those two atoms are 4.47 Å apart."}}, {"method": "HSE06", "charge": 1, "stable_for_fermi_levels_eV": null, "net_spin_μB": 1, "structure": "One Ga lies on a 4-fold site of Al, with 3 O at 1.83 to 1.87 Å. A 3-fold site of O is empty, 1.69 Å from the Ga. Its largest moments, in μB, are 0.48 on Ga.", "energy_eV": {"HSE06": -2675.354}, "of_which_Kumagai_Oba_correction_eV": 0.182}, {"method": "HSE06", "charge": 0, "stable_for_fermi_levels_eV": [2.68, 6.32], "net_spin_μB": 0, "structure": "One Ga lies 0.32 Å from a 4-fold site of Al, with 3 O at 1.89 to 1.96 Å. A 3-fold site of O is empty, 1.44 Å from the Ga.", "energy_eV": {"HSE06": -2672.851}, "of_which_Kumagai_Oba_correction_eV": 0, "nearest_atoms": ["Ga -0.40 0.59 -0.13", "Al -0.55 -1.94 -0.16", "O -0.96 0.86 -1.91", "O 0.42 2.27 0.14", "O -1.87 0.86 1.14", "Al 2.38 -0.58 0.49"], "next_state_found": {"method": "HSE06", "higher_by_eV": {"HSE06": 0.11}, "net_spin_μB": 0, "structure": "One Ga lies 0.39 Å from a 4-fold site of Al, with 3 O at 1.92 to 2.03 Å. A 3-fold site of O is empty, 1.37 Å from the Ga."}}, {"method": "HSE06", "charge": -1, "stable_for_fermi_levels_eV": [6.32, 6.4], "net_spin_μB": 1, "structure": "One Ga lies on a 4-fold site of Al, with 3 O at 1.91 to 1.99 Å and 1 Al at 2.42 Å. A 3-fold site of O is empty, 1.52 Å from the Ga. Its largest moments, in μB, are 0.27 on Al, 0.20 on Al and 0.16 on Ga.", "energy_eV": {"HSE06": -2666.53}, "of_which_Kumagai_Oba_correction_eV": 0.197, "nearest_atoms": ["Ga -0.46 0.59 -0.15", "Al -0.36 -1.83 -0.10", "Al 2.33 -0.64 0.47", "O -0.93 0.91 -1.97", "O 0.46 2.26 0.15", "O -1.87 0.91 1.22"], "next_state_found": {"method": "HSE06", "higher_by_eV": {"HSE06": 0.04}, "net_spin_μB": 1, "structure": "One Ga lies 0.48 Å from a 4-fold site of Al, with 3 O at 1.95 to 2.07 Å and 1 Al at 2.40 Å. A 3-fold site of O is empty, 1.28 Å from the Ga. Its largest moments, in μB, are 0.26 on Al, 0.23 on Ga and 0.16 on Al."}}, {"method": "HSE06", "charge": -2, "stable_for_fermi_levels_eV": [6.4, 6.57], "net_spin_μB": 0, "structure": "One Ga lies on a 6-fold site of Al, with 5 O at 2.17 to 2.38 Å. A 3-fold site of O is empty, 1.65 Å from the Ga.", "energy_eV": {"HSE06": -2660.133}, "of_which_Kumagai_Oba_correction_eV": 0.74, "nearest_atoms": ["Ga 0.82 0.00 0.08", "Al -1.81 -1.23 -0.39", "Al -1.81 1.23 -0.39", "O 1.57 1.71 -1.01", "O 1.58 -1.71 -1.01", "O 2.91 0.00 0.96", "O 0.91 1.70 1.74", "O 0.91 -1.71 1.74"], "next_state_found": {"method": "HSE06", "higher_by_eV": {"HSE06": 0.33}, "net_spin_μB": 0, "structure": "One Ga lies on a 4-fold site of Al, with 3 O at 1.93 to 2.02 Å and 1 Al at 2.40 Å. A 3-fold site of O is empty, 1.61 Å from the Ga."}}, {"method": "HSE06", "charge": -3, "stable_for_fermi_levels_eV": null, "net_spin_μB": 1, "structure": "One Ga lies 0.77 Å from a 3-fold site of O, with 5 O at 2.35 to 2.88 Å and 6 Al at 2.46 to 3.03 Å. A 4-fold site of Al is empty, 1.19 Å from the Ga. Its largest moments, in μB, are 0.29 on Ga.", "energy_eV": {"HSE06": -2652.324}, "of_which_Kumagai_Oba_correction_eV": 1.745}], "search": {"charges_tried": [-4, -3, -2, -1, 0, 1, 2], "r2SCAN_relaxations_in_the_small_cell": 392, "r2SCAN_relaxations_in_the_main_cell": 47, "HSE06_relaxations": 23}, "host_crystal": {"lattice": "relaxed in r²SCAN", "primitive_cell_Å": ["0.0000 2.9092 0.0000", "-1.3529 0.0000 5.4543", "5.9033 -1.4546 -0.0127"], "atoms_Å": ["Al 0.6674 0.0000 1.6106", "Al 3.8830 1.4546 3.8310", "Al 3.7904 0.0000 0.9883", "Al 0.7599 1.4546 4.4533", "O 1.0732 0.0000 3.3170", "O 3.4771 1.4546 2.1246", "O 1.9574 0.0000 0.3608", "O 2.5929 1.4546 5.0808", "O 4.8216 0.0000 4.1177", "O -0.2713 1.4546 1.3239"], "static_permittivity_in_r2SCAN_xx_yy_zz": [8.1, 8.5, 8.4], "supercells": {"small": {"atoms": 100, "nearest_image_Å": 10.2}, "main": {"atoms": 190, "nearest_image_Å": 12.9, "matrix": [[4, -1, 0], [1, -1, -2], [3, 2, 1]], "k_point": [0.188, 0.353, 0.25]}, "large": {"atoms": 380, "nearest_image_Å": 16.2}}}, "notes_on_the_results": {"notes_with_values_in_HSE06_unless_they_name_another_method": ["Ga_Al–v_O(+2) has rearranged so that its parts' sites are 3.40 Å apart, against 1.75 Å for the nearest such sites, so its binding and levels aren't those of a plain pair on nearest sites. One on neighbouring sites was 0.07 eV higher."]}, "run_times": ["search of many r²SCAN relaxations, four at a time, in the small cell, 11 runs (99 to 100 atoms): 743 to 1,496 s each on 16 vCPUs (AMD EPYC, Intel Xeon).", "r²SCAN relaxation, in the main cell, 48 runs: 33 to 178 s each on 8 vCPUs (AMD EPYC, Intel Xeon).", "HSE06 band edges, in the primitive cell (10 atoms): 11 s on 32 vCPUs (AMD EPYC).", "r²SCAN band edges, in the primitive cell, 2 runs (10 atoms): 6 to 38 s each on 32 vCPUs (AMD EPYC).", "HSE06 relaxation, in the main cell, 24 runs: 5 to 15 s each on one H100.", "r²SCAN relaxation, in the large cell, 5 runs: 4 to 8 s each on one H100.", "PBE0 relaxation, in the main cell, 5 runs: 5 to 7 s each on one H100.", "PBE0 band edges, in the primitive cell (10 atoms): 12 s on 32 vCPUs (AMD EPYC)."]}